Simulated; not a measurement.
{"formula": "KHF2", "space_group": "I4/mcm", "property": "point defect", "of": {"defect": "interstitial F"}, "method": {"name": "r²SCAN supercell at one k-point, searched from several starting structures in PBEsol, corrected for its size, and set against HSE06's band edges", "program": "VASP 6.6.1, with our DFT code for the band edges and the permittivity, and pydefect 0.10.1 for the correction"}, "notes": ["Charges from +1 to −1 were calculated, in a supercell of 64 atoms whose images lie 10.4 Å apart. There, at one mean-value k-point, away from Γ, VASP relaxed nine defect structures with PBEsol, and then, with r²SCAN, the best at each charge that the defect held. A relaxation stops, often at its first step in the second functional, once it is predicted to gain under 4 meV more in the first or 8 meV in the second, and that gain is counted. One that runs out of steps may have up to 50 meV left. The size correction (after Kumagai and Oba) uses a static permittivity of 4.5 to 6.9 by axis.", "The remaining notes are on the crystal's structure and ground state.", "The gap of a halide in r²SCAN is typically 25 to 35% too narrow, by our tests."], "caution": "Some of these results are doubtful; see the notes after them.", "values": {"host_band_gap_eV": 9.4, "stable_charges": [1, 0, -1], "transition_levels": [{"charges": "+1/0", "above_valence_band_eV": 1.21, "below_conduction_band_eV": 8.19}, {"charges": "0/-1", "above_valence_band_eV": 3.46, "below_conduction_band_eV": 5.94}], "formation_energy_with_fermi_level_at_valence_band_top_eV": {"+1": 0.41, "0": 1.62, "-1": 5.08}, "formation_energy_with_fermi_level_in_mid_gap_eV": 0.38, "growth_for_these_energies": {"favours_the_defect": "most", "chemical_potentials_from_elements_at_0_K_eV": {"F": -1.09}, "in_equilibrium_with": ["F₂ gas at 1000 K and 1 bar"]}, "opposite_growth": {"chemical_potentials_from_elements_at_0_K_eV": {"F": -3.14}, "in_equilibrium_with": ["H₂ gas at 1000 K and 1 bar", "solid KF from the Materials Project"], "adds_to_formation_energy_eV": 2.05}, "unpaired_electrons": {"+1": 0, "0": 1, "-1": 0}, "capture_of_a_carrier": {"charge_before": 0, "captures": "electron", "zero_phonon_line_eV": 5.94, "relaxation_energy_eV": 2.4, "mean_phonon_energy_meV": 97, "huang_rhys_factor": null, "classical_barrier_to_nonradiative_capture_eV": 1.31, "emission_peak_if_radiative_eV": 3.54, "emission_width_at_300_K_eV": 1.16}}, "structure": {"cell": {"a": 5.615, "c": 6.731}, "sites": [["K", "4a", 0, 0, 0.25], ["H", "4d", 0, 0.5, 0], ["F", "8h", 0.1434, 0.6434, 0]], "relaxed_in": "r²SCAN", "starting_structure": "a measured one from the Crystallography Open Database"}, "ground_state": {"method": "r²SCAN", "program": "our DFT code", "energy_above_hull_meV_per_atom": 0, "magnetic_order": "none"}, "notes_on_the_results": {"notes": ["Aligned by the mean electrostatic potential, HSE06's valence-band top lies 1.09 eV below r²SCAN's, and its conduction-band bottom 0.31 eV above r²SCAN's, whose gap is 7.99 eV with the supercell's settings. Unless it is said below, a deep level stays put while those edges move, so its depth changes by that edge's shift.", "At a charge of −1, it has 2 H at 2.17 Å, 4 K at 2.52 to 2.55 Å and 4 F at 2.55 Å. At a charge of 0, with one unpaired electron and 62% of the atoms' spin on one F, it has 2 H at 2.10 Å, 2 F at 2.14 Å and 3 K at 2.51 to 2.76 Å. At a charge of +1, it has 2 F at 1.72 Å and 2 H at 2.09 Å.", "From its element at 0 K, whatever else that would form, it costs 1.09 eV less.", "At a charge of 0 the defect can capture an electron from the conduction-band bottom, which frees 5.94 eV. The atoms then move, by 4.9 amu^½ Å in mass-weighted distance, and give 2.40 eV to phonons, so the emission peaks at 3.54 eV. Of that relaxation, 0.78 eV is the correction for the cell's size, mostly for the ions' polarisation beyond it. The motion and its forces are only those within the cell. By the forces that set off that motion, the phonons' mean energy is 97 meV, and so the Huang–Rhys factor is 25. That makes the band 1.13 eV wide at half its height in the cold, and 1.16 eV at 300 K. The two states' parabolas cross 1.3 eV up, which is the classical barrier to capture without light. Any error in HSE06's gap passes into these energies. Stiff modes rule the phonons' mean energy, and far softer ones the atoms' motion, so that Huang–Rhys factor can't be trusted. In our tests in GaN, this method's emission peaks were 0.15 to 0.9 eV too low.", "F₂ and H₂ are taken as no richer than at 1000 K and 1 bar, and all else is at 0 K. With the Fermi level less than 4.32 eV below the conduction-band bottom its energy is below zero, so it would form until it had pushed the Fermi level back.", "By this method, the last hole at a charge of +1 is bound hardly more deeply, if at all, than one that traps itself in the perfect crystal, which gains 2.24 eV with its self-interaction avoided. So it may belong or pass to the host, and that charge may not be stable. Each charge's spin was chosen at a k-point that splits degenerate levels, and in PBEsol unless another came close there, so a higher one may be the true one. Only its likeliest places were calculated, so a lower one may have been missed. Only the nearest neighbours are listed, so longer bonds may be left out. HSE06 often makes so wide a gap too narrow, by a few tenths of an eV or, in the widest, by over 2 eV, so levels may lie further from one edge or both than is given, and one just inside the true gap may be missed. The edges' error also passes into the formation energies of charged states, and of those with a shallow or localised carrier."], "on_the_method": {"known_error": "This sort of defect wasn't checked systematically, but donors' levels deeper than 0.1 eV were 0.4 eV from measured ones on average, and anion vacancies' 0.6 eV; formation energies were 0.5 eV off for Schottky and Frenkel pairs, nearly all in halides, and a like calculation of neutral oxygen vacancies was 0.8 eV off."}}, "run_times": {"this_property": ["Our DFT code, r²SCAN single point (8 atoms, 5×5×5 k-mesh): 5 s on 4 vCPUs (AMD EPYC).", "Our DFT code, HSE06 single point with band energies, 2 runs (8 atoms, 75 k-points): 11 s (bands at 1 k-point) and 13 s (bands at 2 k-points) on 16 vCPUs (AMD EPYC).", "Our DFT code, r²SCAN single point with band energies (8 atoms, 6×6×6 k-mesh, bands at 4 k-points): 6 s on 4 vCPUs (AMD EPYC).", "Our DFT code, r²SCAN DFPT Γ-point phonons, permittivity and Born charges with their ground state (8 atoms, 5×5×5 k-mesh, further k-points of its own for the field's response): 14 s on 16 vCPUs (AMD EPYC).", "pydefect, finite-size charge corrections, 11 runs: 2 to 3 s each on 4 vCPUs (AMD EPYC), summing to 27 s.", "Its runs, timed or not, include those on the perfect crystal, and any on an element, but not those behind its hull of competing phases."]}}